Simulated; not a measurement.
{"property": "hyperfine couplings of a paramagnetic defect, as ESR and ENDOR would see them", "host": "3C-SiC", "formula": "SiC", "defect": "Fe on a site of Si", "symbol": "Fe_Si", "charge": 2, "spin_S": "1", "method": "Every coupling is calculated by DFT, and not measured, in the plane-wave PAW program VASP 6.6.1 (a patched build), with the tensors as in Szász, Hornos, Marsman and Gali (Phys. Rev. B 88, 075202). Each is under its method's name: the screened hybrid HSE06; DD-PBE0, an unscreened hybrid with a share of 1/ε∞ = 0.153 of exact exchange (with ε∞ from r²SCAN in our DFT code); the meta-GGA r²SCAN; or the GGA PBEsol. With less exact exchange a trapped carrier tends to spread further. The cell has 216 sites, on r²SCAN's lattice from our DFT code, with the Γ point alone, a cutoff of 400 eV and the PAW files C, Fe_pv and Si_GW. The starting structure and the spin came from an earlier search over sites, shapes and spins, in r²SCAN and HSE06 in our DFT code. HSE06 relaxed it at that spin, aiming at forces under 0.05 eV/Å. Each method was then made self-consistent at that one structure and spin, from HSE06's orbitals. The contact term includes VASP's perturbative term for the core's polarisation at C and Fe, which VASP finds with a GGA's potential in every method. It leaves out the frozen core's polarisation at Si. No zero-field splitting is given, since this method can't give one for spins on heavier atoms or on separate anions. The calculation is scalar-relativistic, with no spin–orbit coupling, and so has no g shift and no orbital term. It has no vibrations either. Nuclear spins, moments and abundances are from EasySpin's table, after Stone (IAEA INDC(NDS)-0658 and 0650).", "lab_check": "For transition-metal guests' own nuclei, the method missed its check against 28 measured couplings: HSE06's median error in a coupling's size was 39%, with 8 within 30%. DD-PBE0's was 39%, r²SCAN's 51% and PBEsol's 48%. Even the 16 d³ and d⁵ ions of V to Fe, which have little orbital moment, were all too small in size in HSE06, by 30 to 57%. The 5 d⁷ and d⁸ ions of Co, Ni and Cu, whose orbital term is left out, were all too large, by 15 to 216%. For nuclei other than transition-metal guests' own, the method passed its check against 73 measured couplings of 45 centres: HSE06's median error in a coupling's size was 7%, with 65 within 30%. DD-PBE0's was 7%, r²SCAN's 10% and PBEsol's 19%. HSE06's median error in 16 measured quadrupole couplings' sizes was 8%, and 58 of 71 centres had the point group of their source's model. Signs weren't checked, and many of the measured values were read from abstracts or from others' tables. Another 8 measured centres have no finished calculation.", "known_error": "In tests in HSE06 on a few centres, the largest coupling of the atom with the most spin changed by up to 7% in a cell twice as large (5 centres, in SiC, AlN, Si₃N₄ and HfO₂), by up to 3% with a higher cutoff and finer grids (9 centres), and by under 1% when relaxed further (10). In the first two of those tests, weaker couplings changed by up to 11% and 6%. All of those were at the Γ point. For five more centres in smaller cells of InGaZnO₄, In₂O₃ and ZnO, three of them at a mean-value point, the higher cutoff and finer grids changed none by over 4%. In narrower gaps the spin reaches further, and the errors are larger: for Se⁺ in Si, in PBEsol, 512 sites on a mesh changed the nearest Si's coupling by about 20%, and a weaker one by over a factor of two. Each PAW file was tested on a few small radicals or free ions, against all-electron X2C in PySCF in the same functional, with the coupling's operator by our own code. Each isotope below has VASP's error in a for the worst test with s-like spin, and for the worst with pure p or d spin, whose a comes from polarisation alone, where there was such a test. Those errors are percentages of the all-electron HSE06 value, and a positive one lies on the side away from zero. With p or d spin, much of r²SCAN's and PBEsol's difference from HSE06 in a is this error in the core's treatment, so b and the atoms' spins compare the functionals more fairly. The field gradients weren't tested in that way. Quadrupole couplings of B, Zn, Ga, Ge and In may be somewhat off. Searching 47 defects again, with three times the random moves, found a state that was over 0.1 eV lower at 5 of their 154 stable charges (3%), all in oxides.", "definitions": "Couplings are for H = S·A·I, with the state's whole spin S, and include the sign of the isotope's magnetic moment. The isotropic part a is the contact term. The axial part b is half of the dipolar principal value of largest size, so an axial tensor has a + 2b along its axis and a − b across it. At g = 2, 28.0 MHz splits a line by 1 mT. Vzz is the electric field gradient's principal value of largest size, and η is |Vxx − Vyy|/|Vzz|. In the methods other than HSE06, b and Vzz are from the principal values whose axes lie nearest to HSE06's. An atom's spin is the net spin, in electrons, of all the space that is nearer to it than to any other atom, so a vacancy's is shared among its neighbours. The parts by angular momentum are those within its PAW sphere, which misses much of a diffuse orbital and can take in some of a neighbour's. Places are in Å from the defect's middle. They and the axes are in the Cartesian frame of the primitive cell below. A small v is a vacancy.", "notes": ["In HSE06 the opposed spins add to -0.82, with up to -0.15 on one atom. If that is a further unpaired electron, and not just polarisation, one determinant isn't a pure spin state, and these couplings lack the projection on to one, which can change them by a third or more.", "Spin lies in the d shell of Fe. Except in high-spin d⁵ and octahedral d³, the missing orbital term can change its couplings by up to a factor of three, or even their sign.", "No mesh was run in this host to show the one k-point's error. In most centres in 4H-SiC a mesh moves some shell's coupling by over a tenth in PBEsol, so some here are probably as rough."], "structure_in_HSE06": {"in_words": "One Fe lies on a 4-fold site of Si, with 4 C at 1.91 Å.", "atoms_as_element_x_y_z_spin": ["Fe 0.00 0.00 0.00 2.83", "C -1.10 -1.10 1.10 -0.15", "C 1.10 -1.10 -1.10 -0.15", "C -1.10 1.10 -1.10 -0.15", "C 1.10 1.10 1.11 -0.15"]}, "spin_on_all_atoms_by_element": {"HSE06": {"C": -0.97, "Fe": 2.83, "Si": 0.14}, "DD-PBE0": {"C": -0.6, "Fe": 2.45, "Si": 0.15}, "r²SCAN": {"C": -0.47, "Fe": 2.29, "Si": 0.17}, "PBEsol": {"C": 0.1, "Fe": 1.7, "Si": 0.2}}, "isotopes": {"⁵⁷Fe": {"I": "1/2", "γ/2π_MHz/T": 1.379, "natural_abundance_percent": 2.119, "tests_on_radicals": {"with pure d spin": {"all_electron_a_in_HSE06_MHz": -40.0, "VASP's_error_percent": {"HSE06": -3, "r²SCAN": 23, "PBEsol": 2}}}}, "¹³C": {"I": "1/2", "γ/2π_MHz/T": 10.708, "natural_abundance_percent": 1.07, "tests_on_radicals": {"with s-like spin": {"all_electron_a_in_HSE06_MHz": 288, "VASP's_error_percent": {"HSE06": 1, "r²SCAN": 9, "PBEsol": 5}}, "with pure p spin": {"all_electron_a_in_HSE06_MHz": 83.2, "VASP's_error_percent": {"HSE06": 5, "r²SCAN": 40, "PBEsol": 19}}, "VASP's_error_in_b_in_HSE06_percent": 3}}, "²⁹Si": {"I": "1/2", "γ/2π_MHz/T": -8.465, "natural_abundance_percent": 4.6832, "tests_on_radicals": {"with s-like spin": {"all_electron_a_in_HSE06_MHz": -416, "VASP's_error_percent": {"HSE06": 1, "r²SCAN": -5, "PBEsol": 2}}, "with pure p spin": {"all_electron_a_in_HSE06_MHz": -145, "VASP's_error_percent": {"HSE06": 3, "r²SCAN": -15, "PBEsol": 8}}, "VASP's_error_in_b_in_HSE06_percent": -1}}}, "about_the_shells": "No symmetry was imposed on the runs. The approximate point group has those of the crystal's operations that keep the nearby atoms within 0.07 Å (0.2 Å in a flexible network, if its bonds match), and the main spins and their couplings within 15%, in HSE06 or on a mesh if one was run. Spins and tensors are averaged over it, since the supercell and its k-point often have less symmetry than the defect. Where they split like nuclei by more than that, the group found is too low. A shell is the nuclei of one element that lie about as far from the defect's middle and whose principal values match within about 5% of the largest, by symmetry or by chance. Its values are their mean, and its place, neighbours and axis are those of one of them. Only the defect's own atoms, those with the most spin and the most strongly coupled are given, and none that lies nearly as close to the defect's image in the next cell. The values are for one frozen structure, whose spin can be gathered on fewer atoms than ESR finds. A real centre that hops or tunnels between like distortions shows their average, and one on another of the host's sites may differ.", "approximate_point_group": "Td", "shells": [{"nucleus": "⁵⁷Fe", "count": 1, "role": "the defect's own and the one with the most spin in HSE06", "place_Å": "0.00 0.00 0.00", "neighbours": "4 C at 1.91 Å", "spin_on_each_atom": {"HSE06": 2.833, "DD-PBE0": 2.45, "r²SCAN": 2.293, "PBEsol": 1.703}, "spin_in_its_sphere_in_HSE06": {"s": 0.023, "p": -0.027, "d": 2.744}, "isotropic_a_MHz": {"DD-PBE0": -8.35, "r²SCAN": -2.8}, "core's_part_of_a_in_HSE06_MHz": -46.4, "axial_b_MHz": {"HSE06": 0.0, "DD-PBE0": 0.0, "r²SCAN": 0.0, "PBEsol": 0.0}}, {"nucleus": "¹³C", "count": 4, "place_Å": "1.10 -1.10 -1.10", "from_the_nearest_atom_with_the_most_spin_Å": 1.91, "neighbours": "1 Fe at 1.91 Å and 3 Si at 1.92 Å", "spin_on_each_atom": {"HSE06": -0.153, "DD-PBE0": -0.09, "r²SCAN": -0.064, "PBEsol": -0.003}, "spin_in_its_sphere_in_HSE06": {"s": -0.007, "p": -0.099}, "isotropic_a_MHz": {"DD-PBE0": -10.1, "r²SCAN": -9.73}, "core's_part_of_a_in_HSE06_MHz": 9.86, "axial_b_MHz": {"HSE06": -6.29, "DD-PBE0": -4.23, "r²SCAN": -3.36, "PBEsol": -2.2}, "principal_values_in_HSE06_MHz": [-25.1, -6.2, -6.2], "axis_of_b_in_HSE06": "0.58 -0.58 -0.58"}, {"nucleus": "²⁹Si", "count": 12, "place_Å": "0.04 -2.20 2.20", "from_the_nearest_atom_with_the_most_spin_Å": 3.11, "neighbours": "4 C at 1.87 to 1.92 Å", "spin_on_each_atom": {"HSE06": 0.011, "DD-PBE0": 0.012, "r²SCAN": 0.013, "PBEsol": 0.013}, "spin_in_its_sphere_in_HSE06": {"s": 0.003, "p": 0.007, "d": -0.002}, "isotropic_a_MHz": {"DD-PBE0": -12.1, "r²SCAN": -12.3}, "axial_b_MHz": {"HSE06": -1.2, "DD-PBE0": -1.37, "r²SCAN": -1.44, "PBEsol": -1.59}, "principal_values_in_HSE06_MHz": [-16.5, -13.2, -12.6], "axis_of_b_in_HSE06": "0.41 -0.64 0.64"}, {"nucleus": "¹³C", "count": 12, "place_Å": "-3.28 -1.09 -1.09", "from_the_nearest_atom_with_the_most_spin_Å": 3.62, "neighbours": "4 Si at 1.87 to 1.90 Å", "spin_on_each_atom": {"HSE06": -0.001, "DD-PBE0": 0.0, "r²SCAN": 0.001, "PBEsol": 0.006}, "spin_in_its_sphere_in_HSE06": {"p": -0.001}, "isotropic_a_MHz": {"r²SCAN": 0.47}, "core's_part_of_a_in_HSE06_MHz": 0.12, "axial_b_MHz": {"HSE06": 0.61, "DD-PBE0": 0.62, "r²SCAN": 0.65, "PBEsol": 0.82}, "principal_values_in_HSE06_MHz": [1.72, -0.25, 0.0], "axis_of_b_in_HSE06": "0.94 0.24 0.24"}, {"nucleus": "²⁹Si", "count": 12, "place_Å": "2.18 4.36 2.18", "from_the_nearest_atom_with_the_most_spin_Å": 5.34, "neighbours": "4 C at 1.88 to 1.89 Å", "spin_on_each_atom": {"HSE06": 0.001, "DD-PBE0": 0.0, "r²SCAN": 0.0, "PBEsol": 0.0}, "spin_in_its_sphere_in_HSE06": {"p": 0.001}, "isotropic_a_MHz": {"DD-PBE0": -0.89, "r²SCAN": -0.94, "PBEsol": -0.3}, "axial_b_MHz": {"DD-PBE0": -0.12, "r²SCAN": -0.11, "PBEsol": -0.1}, "principal_values_in_HSE06_MHz": [-1.5, -1.13, -1.11], "axis_of_b_in_HSE06": "0.37 0.85 0.37"}, {"nucleus": "¹³C", "count": 12, "place_Å": "-3.26 -3.26 1.09", "from_the_nearest_atom_with_the_most_spin_Å": 4.74, "neighbours": "4 Si at 1.88 to 1.90 Å", "spin_on_each_atom": {"HSE06": -0.018, "DD-PBE0": -0.012, "r²SCAN": -0.01, "PBEsol": 0.0}, "spin_in_its_sphere_in_HSE06": {"p": -0.011}, "isotropic_a_MHz": {"r²SCAN": 0.19}, "core's_part_of_a_in_HSE06_MHz": 1.2, "axial_b_MHz": {"HSE06": -0.8, "DD-PBE0": -0.5, "r²SCAN": -0.41}, "principal_values_in_HSE06_MHz": [-1.47, 0.98, 0.89], "axis_of_b_in_HSE06": "0.66 0.66 -0.37"}, {"nucleus": "²⁹Si", "count": 6, "place_Å": "-4.37 0.00 0.00", "from_the_nearest_atom_with_the_most_spin_Å": 4.37, "neighbours": "4 C at 1.88 to 1.89 Å", "spin_on_each_atom": {"HSE06": 0.0, "DD-PBE0": 0.0, "r²SCAN": 0.0, "PBEsol": 0.0}, "isotropic_a_MHz": {"DD-PBE0": -0.6, "r²SCAN": -0.64}, "axial_b_MHz": {"HSE06": -0.25, "DD-PBE0": -0.24, "r²SCAN": -0.23, "PBEsol": -0.18}, "principal_values_in_HSE06_MHz": [-1.27, -0.53], "axis_of_b_in_HSE06": "1.00 0.00 0.00"}, {"nucleus": "²⁹Si", "count": 12, "place_Å": "0.01 -4.36 4.36", "from_the_nearest_atom_with_the_most_spin_Å": 6.17, "neighbours": "4 C at 1.88 to 1.90 Å", "spin_on_each_atom": {"HSE06": -0.001, "DD-PBE0": 0.0, "r²SCAN": 0.0, "PBEsol": 0.001}, "spin_in_its_sphere_in_HSE06": {"p": -0.001, "d": -0.001}, "isotropic_a_MHz": {"DD-PBE0": -0.88, "r²SCAN": -0.92}, "axial_b_MHz": {"HSE06": 0.11, "DD-PBE0": 0.04, "r²SCAN": 0.03, "PBEsol": -0.14}, "principal_values_in_HSE06_MHz": [-1.26, -1.23, -0.92], "axis_of_b_in_HSE06": "-0.39 0.65 -0.65"}], "agreement_between_methods": {"about": "Each is against HSE06. The overlap is 1 − Σ|s − s′|/Σ(|s| + |s′|) over all atoms, and is 1 where their spins are the same. The counts and the mean are over the shells above that have a principal value of 5 MHz or more in HSE06, and the mean is of the changes' sizes, in the principal value whose axis lies nearest to that of HSE06's largest.", "DD-PBE0": {"overlap_of_the_atoms'_spins": 0.89, "shells_with_the_same_sign_of_a": "3 of 3", "same_strongest_shell": true, "mean_change_in_the_largest_principal_value_percent": 17}, "r²SCAN": {"overlap_of_the_atoms'_spins": 0.84, "shells_with_the_same_sign_of_a": "3 of 3", "same_strongest_shell": true, "mean_change_in_the_largest_principal_value_percent": 35}, "PBEsol": {"overlap_of_the_atoms'_spins": 0.62, "shells_with_the_same_sign_of_a": "3 of 3", "same_strongest_shell": false, "mean_change_in_the_largest_principal_value_percent": 33}}, "host_crystal": {"space_group": "F-43m", "primitive_cell_Å": ["2.1783 -2.1783 0.0000", "-2.1783 0.0000 -2.1783", "2.1783 2.1783 0.0000"], "supercell_matrix": [[-3, 0, 3], [-3, 0, -3], [-3, -6, -3]], "nearest_image_Å": 13.1}, "run_times": ["a rough start in PBEsol or PBEsol+U, an HSE06 relaxation, and the couplings in HSE06 and then in the three other methods, in VASP (216 atoms): 11,051 s on 16 vCPUs (AMD EPYC)."]}